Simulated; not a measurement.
{"formula": "TmMn2", "space_group": "P6_3/mmc", "property": "relaxed structure and formation energy", "method": {"name": "r²SCAN", "program": "our DFT code", "known_error": "On magnetic metals in our tests, it missed measured formation enthalpies by 0.08 eV per atom and volumes by 2% on average. Its competing phases and elements may have used one too. Put on one zero, their energies agreed within 0.13 meV per atom in nine of ten, but about one magnetic run in fifty ended in another state."}, "notes": ["A learned potential took the relaxation's first steps, and DFT finished it. No distortion of lower symmetry was looked for, except any that an order of spins or orbitals brings, so the crystal may be unstable against one.", "The hull is built from a list of measured and predicted phases of these elements, in the same method. Most of those were relaxed by a learned potential and then loosely by DFT, which in a few left the potential's cell as it was.", "The states at the Fermi level are averaged over about 0.1 eV.", "A label such as Mn1 counts that element's sites, in the structure's order.", "A real form can lie above another if it is made at high pressure or temperature. DFT can also misrank two forms, as r²SCAN puts rutile above anatase, and hcp Co above bcc.", "Tm is calculated as trivalent, with its 4f electrons held in the core, so their moment and levels are left out. Its PAW file is pslibrary's, regenerated with an added f projector that was set by agreement with VASP.", "Holding 4f in the core leaves false steps in formation energy from one lanthanide to the next. The energy above the hull mostly cancels these steps. A frozen 4f shell overstates the lanthanides' contraction. In our r²SCAN tests against measured cells, insulators' volumes were typically 2% too large with Pr or Nd and 1 to 2% too small with Dy to Tm, against 0.5% too large with Y, La or Lu.", "r²SCAN can give a metal moments that are too large, or that the real one lacks, and can choose the wrong order.", "r²SCAN's large moments on Mn made several metals' volumes over 5% too large in our tests."], "caution": "Some of these results are doubtful; see the notes after them.", "structure": {"cell": {"a": 5.459, "c": 8.935}, "sites": [["Tm", "4f", "1/3", "2/3", 0.0622], ["Mn", "2a", 0, 0, 0], ["Mn", "6h", 0.832, 0.664, 0.25]], "relaxed_in": "r²SCAN", "before_relaxation": {"source": "a measured one from the Crystallography Open Database", "space_group": "P6_3/mmc", "cell": {"a": 5.241, "c": 8.565}, "sites": [["Tm", "4f", "1/3", "2/3", 0.063], ["Mn", "2a", 0, 0, 0], ["Mn", "6h", 0.833, 0.666, 0.25]]}}, "values": {"formation_energy_eV_per_atom": -0.118, "energy_above_hull_meV_per_atom": 10, "band_gap_eV": 0.0, "states_at_fermi_level_per_eV_per_atom": 0.73, "unenhanced_sommerfeld_coefficient_mJ_per_K2_per_mol_of_atoms": 1.73, "density_g_per_cm3": 8.03, "volume_Å3_per_atom": 19.22, "magnetic_order_without_4f_moments": "antiferromagnetic", "kind_of_order_is_decided_in_this_method": true, "net_moment_without_4f_moments_μB_per_formula_unit": 0.0, "dimensions_of_bonding": 3, "is_polar": false, "nearest_neighbours_Å": {"Mn–Mn": 2.71, "Tm–Mn": 3.2}, "neighbours": {"Tm": "12 Mn at 3.20 Å and 4 Tm (3 at 3.34 and 1 at 3.36 Å)", "Mn1": "6 Mn at 2.74 Å and 6 Tm at 3.20 Å [icosahedron]", "Mn2": "6 Mn (2 at 2.71, 2 at 2.74 and 2 at 2.75 Å) and 6 Tm at 3.20 Å [icosahedron]"}, "lowest_mixture_of_other_formulas": [{"formula": "TmMn5", "space_group": "Amm2", "share_of_atoms": 0.8, "formation_energy_eV_per_atom": -0.068, "structure_is_by_analogy": true}, {"formula": "Tm", "space_group": "P6_3/mmc", "share_of_atoms": 0.2, "formation_energy_eV_per_atom": -0.025, "lies_below_the_elements_reference": true, "has_5d_moments_that_the_reference_lacks": true, "structure_is_from": "the Materials Project"}], "energy_above_that_mixture_meV_per_atom": -59}, "measured": ["Measured at an unlisted temperature: a = 5.241 Å and c = 8.565 Å (Wernick and Haszko, Journal of Physics and Chemistry of Solids 18, 207, 1961; COD 1523074). The relaxed volume is 13.2% larger. In the measured cell, the relaxed fractional coordinates put every atom within 0.01 Å of its measured place."], "notes_on_the_results": {"notes": ["Its volume ends 13% larger than in the measured structure from which it began, which is beyond the usual error.", "The formation energy is relative to hcp Tm (taken without spin, though weak 5d moments would lower it by about 25 meV per atom) and antiferromagnetic δ-Mn (lower in r²SCAN than its usual form).", "The crystal lies 10 meV per atom above another structure of this formula, one built by analogy with a form of TmFe₂, in space group Fd-3m. That structure has a formation energy of −0.128 eV per atom and 19.1 Å³ per atom, and is listed with 6 atoms in its primitive cell. On its own mesh of k-points, that structure's gap is zero in r²SCAN.", "The relaxed crystal is itself among the listed phases, one from the Materials Project, and the Materials Project or the COD lists a sample in its space group.", "A non-collinear magnetic order, of which none was calculated, is likely to be lower.", "In its magnetic order, a distortion strains the crystal by up to 0.5% and shifts atoms by up to 0.10 Å, which is averaged out in the structure that is given."]}, "run_times": {"relaxation_and_ground_state": ["The learned potential PET-OMat, first guess at the structure, which DFT may not use (12 atoms): 10 s on 4 vCPUs (AMD EPYC).", "Our DFT code, r²SCAN single point, 2 runs (12 atoms, spin-polarised): 18 s (75 k-points) and 41 s (245 k-points, light settings) on 4 vCPUs (AMD EPYC).", "Our DFT code, r²SCAN relaxation, 8 runs (spin-polarised): from 12 s (12 atoms, 245 k-points, 2 steps) to 1.9 min (12 atoms, 600 k-points, 5 steps) on 16 vCPUs (AMD EPYC), summing to 7.5 min.", "Our DFT code, r²SCAN single point, 4 runs (12 atoms, spin-polarised, light settings): from 18 s (240 k-points) to 27 s (245 k-points) on 4 vCPUs (AMD EPYC), summing to 86 s.", "Our DFT code, r²SCAN single point, 29 runs (spin-polarised): from 10 s to 1.8 min (both of those: 12 atoms, 245 k-points, light settings) on 16 vCPUs, summing to 15 min.", "Our DFT code, r²SCAN single point with band energies (24 atoms, 300 k-points, bands at 120 k-points, spin-polarised): 3.7 min on 16 vCPUs (AMD EPYC).", "Together these used 7.2 vCPU-hours."]}}